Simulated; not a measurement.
{"formula": "Ga27As25N2", "space_group": "P1", "property": "effective masses", "method": {"name": "r²SCAN without spin–orbit coupling or phonons, as the bare bands' conductivity masses, averaged over each edge's carriers at 300 K", "program": "The DFT code and BoltzTraP2 26.3.1", "known_error": "In our tests against HSE06 with spin–orbit coupling, r²SCAN's mean masses were 8% off for the electrons of 12 semiconductors and 13% off for the holes of nine, which were mostly too light."}, "notes": ["A carrier's mass is the harmonic mean over directions.", "The distance to the next band is the least at one k-point, among the states within 0.1 eV of the edge.", "A density-of-states mass gives the effective density of states at 300 K, and can lie under the conductivity mass where a band isn't parabolic.", "The calculated cell is nearly 27 copies of a smaller one. That folds the bands, so the next band can be the same one, brought from another wavevector."], "caution": "The crystal's structure or ground state is in some doubt; see the notes after the results.", "structure": {"cell": {"a": 6.827, "b": 11.843, "c": 16.241, "alpha": 108.83, "beta": 94.22, "gamma": 106.66}, "sites": [["Ga", "1a", 0, 0, 0], ["Ga", "1a", 0.005, 0.7771, 0.5766], ["Ga", "1a", 0.0441, 0.2537, 0.4523], ["Ga", "1a", 0.0699, 0.5144, 0.889], ["Ga", "1a", 0.1243, 0.7805, 0.3456], ["Ga", "1a", 0.1499, 0.0234, 0.7582], ["Ga", "1a", 0.1917, 0.2962, 0.2286], ["Ga", "1a", 0.2126, 0.5562, 0.6735], ["Ga", "1a", 0.2591, 0.812, 0.1152], ["Ga", "1a", 0.3182, 0.0823, 0.5838], ["Ga", "1a", 0.3308, 0.3274, 0.9962], ["Ga", "1a", 0.3931, 0.5933, 0.4576], ["Ga", "1a", 0.4009, 0.8521, 0.8919], ["Ga", "1a", 0.4479, 0.1089, 0.3432], ["Ga", "1a", 0.4815, 0.3498, 0.7583], ["Ga", "1a", 0.505, 0.9001, 0.6687], ["Ga", "1a", 0.5244, 0.6267, 0.2271], ["Ga", "1a", 0.5962, 0.1507, 0.1204], ["Ga", "1a", 0.6149, 0.3805, 0.5745], ["Ga", "1a", 0.6612, 0.6576, 0.997], ["Ga", "1a", 0.7141, 0.9264, 0.4518], ["Ga", "1a", 0.7398, 0.1815, 0.8907], ["Ga", "1a", 0.7899, 0.4508, 0.3529], ["Ga", "1a", 0.8084, 0.7045, 0.7774], ["Ga", "1a", 0.8335, 0.2269, 0.6674], ["Ga", "1a", 0.8549, 0.9579, 0.2239], ["Ga", "1a", 0.9289, 0.4808, 0.1194], ["As", "1a", 0.0148, 0.3787, 0.9766], ["As", "1a", 0.0763, 0.6492, 0.4355], ["As", "1a", 0.0883, 0.9002, 0.8571], ["As", "1a", 0.1325, 0.1536, 0.3103], ["As", "1a", 0.1541, 0.406, 0.748], ["As", "1a", 0.2092, 0.6773, 0.203], ["As", "1a", 0.2795, 0.1946, 0.0863], ["As", "1a", 0.3216, 0.4477, 0.5386], ["As", "1a", 0.3472, 0.7101, 0.9742], ["As", "1a", 0.3971, 0.9792, 0.4354], ["As", "1a", 0.4203, 0.222, 0.8521], ["As", "1a", 0.4722, 0.4912, 0.3146], ["As", "1a", 0.4891, 0.755, 0.7508], ["As", "1a", 0.5375, 0.0068, 0.2018], ["As", "1a", 0.6102, 0.5227, 0.0847], ["As", "1a", 0.6573, 0.7968, 0.542], ["As", "1a", 0.6817, 0.0472, 0.9783], ["As", "1a", 0.7248, 0.3015, 0.4318], ["As", "1a", 0.7456, 0.5539, 0.8536], ["As", "1a", 0.8043, 0.8224, 0.3113], ["As", "1a", 0.819, 0.0811, 0.747], ["As", "1a", 0.8753, 0.3468, 0.2084], ["As", "1a", 0.8992, 0.5998, 0.6399], ["As", "1a", 0.942, 0.8552, 0.0813], ["As", "1a", 0.9883, 0.1222, 0.5424], ["N", "1a", 0.2452, 0.9448, 0.6452], ["N", "1a", 0.5618, 0.2589, 0.6445]], "relaxed_in": "r²SCAN", "starting_structure": "a calculated one from the Open Quantum Materials Database"}, "values": {"electron_mass_mₑ": 0.061, "electron_masses_by_direction_mₑ": {"at 15° from [1−1−1]": 0.064, "across that direction": 0.06}, "electron_density_of_states_mass_mₑ": 0.054, "effective_density_of_conduction_states_at_300_K_per_cm3": 3.1e+17, "distance_to_the_next_conduction_band_eV": 1.08, "hole_mass_mₑ": 0.34, "hole_masses_by_direction_mₑ": {"along [110]": 0.18, "at 15° from [101]": 0.51, "at 17° from [1−1−1]": 0.88}, "hole_density_of_states_mass_mₑ": 0.59, "effective_density_of_valence_states_at_300_K_per_cm3": 1.1e+19, "distance_to_the_next_valence_band_eV": 0.01}, "ground_state": {"method": "r²SCAN", "program": "dft", "energy_above_hull_meV_per_atom": 58, "magnetic_order": "none"}, "notes_on_the_results": {"notes": ["The remaining notes are on the crystal's structure and ground state.", "In r²SCAN, a gap as narrow as this crystal's is often half the real one, or less."]}, "run_times": {"this_property": ["r²SCAN single point with band energies, 6 runs (54 atoms, 24 k-points): from 94 s (bands at 31 k-points) to 10 min (bands at 320 k-points) on 16 vCPUs (AMD EPYC), summing to 44 min.", "BoltzTraP2, band interpolation and Boltzmann transport (54 atoms, 5 bands, 762 irreducible k-points): 19 s on 4 vCPUs (AMD EPYC).", "Together these used 12 vCPU-hours."]}}